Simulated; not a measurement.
{"formula": "PbFe3(CO3)4", "space_group": "C2", "property": "relaxed structure and formation energy", "method": {"name": "r²SCAN+U (U = 2.5 eV on Fe)", "program": "our DFT code", "known_error": "On oxides and halides with a U in our tests, it missed measured formation enthalpies by 0.03 eV per atom and volumes by 1% on average. Its competing phases and elements may have used any of our builds. Put on one zero, their energies agreed within 0.13 meV per atom in nine of ten, but about one magnetic run in fifty ended in another state."}, "notes": ["A learned potential took the relaxation's first steps, and DFT finished it. No distortion of lower symmetry was looked for, except any that an order of spins or orbitals brings, so the crystal may be unstable against one.", "The values with spin–orbit coupling rest on a further run, with no atom moved and the spins started along c. All the others leave it out. In our tests on six compounds, our DFT code and VASP differed by 0.01 eV per atom on average in the coupling's effect on the formation energy.", "The hull is built from a list of measured and predicted phases of these elements, in the same method. Most of those were relaxed by a learned potential and then loosely by DFT, which in a few left the potential's cell as it was.", "The energies of the metals with a U, and of O₂, F₂ and Cl₂, each have a shift that is fitted to measured formation enthalpies.", "A label such as Fe1 counts that element's sites, in the structure's order.", "Our list of phases has no other structure of this formula, so none was compared.", "In our tests on oxides, the gap in r²SCAN with a U missed measured ones by 0.5 eV on average, and was about as often too wide as too narrow.", "With spin–orbit coupling a gap in r²SCAN+U is usually too narrow, so it needn't be nearer the real one than the gap without.", "r²SCAN+U can choose the wrong magnetic order, or give one to a crystal that really has none.", "With a U, an order of the d orbitals can distort a crystal far more than it really does."], "caution": "Some of these results are doubtful; see the notes after them.", "structure": {"cell": {"a": 7.772, "b": 9.877, "c": 6.131, "beta": 109.8}, "sites": [["Pb", "2a", 0, 0, 0], ["Fe", "2a", 0, 0.4683, 0], ["Fe", "4c", 0.2271, 0.7771, 0.547], ["C", "2b", 0, 0.0505, 0.5], ["C", "2b", 0, 0.5085, 0.5], ["C", "4c", 0.2294, 0.733, 0.0448], ["O", "2b", 0, 0.6388, 0.5], ["O", "2b", 0, 0.9191, 0.5], ["O", "4c", 0.0598, 0.4425, 0.3586], ["O", "4c", 0.086, 0.1135, 0.3862], ["O", "4c", 0.1875, 0.7956, 0.2025], ["O", "4c", 0.2095, 0.3026, 0.0924], ["O", "4c", 0.211, 0.605, 0.0192]], "relaxed_in": "r²SCAN+U (U = 2.5 eV on Fe)", "before_relaxation": {"source": "a calculated one from the Alexandria database", "space_group": "R32", "cell": {"a": 9.811, "c": 8.261}, "sites": [["Pb", "3a", 0, 0, 0], ["Fe", "9d", 0.5411, 0, 0], ["C", "3b", 0, 0, 0.5], ["C", "9e", 0.4575, 0, 0.5], ["O", "9e", 0.5905, 0, 0.5], ["O", "9e", 0.8672, 0, 0.5], ["O", "18f", 0.0057, 0.208, 0.1887]]}}, "values": {"formation_energy_eV_per_atom": -1.578, "energy_above_hull_meV_per_atom": 25, "band_gap_eV": 3.06, "gap_is_direct": false, "least_direct_gap_eV": 3.07, "density_g_per_cm3": 4.61, "volume_Å3_per_atom": 11.07, "magnetic_order": "ferrimagnetic", "kind_of_order_is_decided_in_this_method": false, "net_moment_μB_per_formula_unit": 4.0, "formation_energy_with_spin_orbit_eV_per_atom": -1.56, "band_gap_with_spin_orbit_eV": 2.84, "dimensions_of_bonding": 3, "is_polar": true, "nearest_neighbours_Å": {"C–O": 1.28, "Fe–O": 2.04, "Pb–O": 2.5}, "neighbours": {"Pb": "6 O (2 at 2.50, 2 at 2.51 and 2 at 2.55 Å) [PbO₆ trigonal prism]", "Fe1 and Fe2": "6 O at 2.04 to 2.26 Å [FeO₆ octahedron, uneven bonds, angles 76 to 100°]", "C1, C2 and C3": "3 O at 1.28 to 1.30 Å", "O1, O2, O3 and O6": "1 C at 1.29 to 1.30 Å and 2 Fe at 2.10 to 2.26 Å", "O4, O5 and O7": "1 C at 1.28 Å, 1 Fe at 2.04 to 2.12 Å (C–O–Fe 134 to 139°) and 1 Pb at 2.50 to 2.55 Å"}, "shortest_distances_of_other_pairs_Å": {"Fe–Fe": 3.38, "Pb–Fe": 3.9}, "lowest_mixture_of_other_formulas": [{"formula": "FeCO3", "space_group": "C2/c", "share_of_atoms": 0.75, "formation_energy_eV_per_atom": -1.61, "structure_is_from": "the Materials Project"}, {"formula": "PbCO3", "space_group": "Pnma", "share_of_atoms": 0.25, "formation_energy_eV_per_atom": -1.583, "structure_is_from": "the Materials Project"}], "energy_above_that_mixture_meV_per_atom": 25}, "notes_on_the_results": {"notes": ["The crystal's relaxation began in space group R32 with 20 atoms in the primitive cell, and didn't keep that symmetry.", "Through its 6 O, Pb shares corners with 6 Fe and 6 C. Through its 6 O, each Fe shares edges with 2 Fe, and corners with 2 Pb and 6 C. Through their 3 O, C1 and C3 each share corners with 2 Pb and 4 Fe. Through its 3 O, C2 shares corners with 6 Fe.", "The formation energy is relative to fcc Pb, Fe's fitted energy, graphite and O₂'s fitted energy.", "The magnetic order is undecided, since the order that was lowest in rougher runs has no final run on this structure.", "The pattern of the opposed spins is in doubt, since the order that was lowest in rougher runs seems to lack a change of structure by which the ground state gained.", "Occupations of the d shells' natural orbitals, out of 1 for each spin, with U = 2.5 eV on Fe: Fe2, majority 1.00 × 3, 0.99 × 2 and minority 0.99, 0.11, 0.07, 0.03, 0.02; Fe1, majority 1.00 × 3, 0.99 × 2 and minority 0.99, 0.11, 0.07, 0.03 × 2.", "The electrons with a U may settle in several states, and this is the lowest that a search found in this cell. The orbitals with a U have less symmetry than the starting structure, and the atoms were free to follow.", "The band gap is indirect, from the zone-boundary point k = (0, 1, 0.5) to a point near k = (0.14, 0.99, −0.4). At their nearest, the two edges' k-points lie 0.19 Å⁻¹ apart. Both edges of the gap belong to the minority spin. The least direct gap within one spin lies at a point near k = (0.1, 0.99, −0.43). Here k is in the reciprocal axes of the conventional cell."]}, "run_times": {"relaxation_and_ground_state": ["The learned potential PET-OMat, first guess at the structure, which DFT may not use (20 atoms): 10 s on 4 vCPUs (AMD EPYC).", "Our DFT code, r²SCAN+U single point, 12 runs (20 atoms): from 16 s (36 k-points, light settings) to 2.1 min (40 k-points, spin-polarised) on 4 vCPUs (Intel Xeon), summing to 12 min.", "Our DFT code, r²SCAN+U single point, 13 runs (spin-polarised): from 17 s (40 atoms, 18 k-points, light settings) to 42 s (20 atoms, 36 k-points, light settings) on 16 vCPUs, summing to 6.1 min.", "Our DFT code, r²SCAN+U search for the lowest filling of the orbitals, 4 runs (20 atoms, spin-polarised, light settings): from 3.1 min (12 k-points) to 8.8 min (3×3×3 k-mesh) on 4 vCPUs (Intel Xeon), summing to 25 min.", "Our DFT code, r²SCAN+U relaxation, 9 runs (20 atoms, spin-polarised): from 48 s (54 k-points, 7 steps) to 14 min (192 k-points, 14 steps) on 16 vCPUs, summing to 29 min.", "Our DFT code, r²SCAN+U single point with band energies, 4 runs (20 atoms, spin-polarised): from 19 s (36 k-points, bands at 20 k-points) to 2.8 min (192 k-points, bands at 191 k-points) on 16 vCPUs (Intel Xeon), summing to 5.2 min.", "Our DFT code, r²SCAN+U+SOC single point with band energies, 2 runs (20 atoms, 36 k-points): 95 s (bands at 20 k-points) and 2.4 min (with a search for the band edges over many further k-points) on 16 vCPUs (Intel Xeon).", "Together these used 14 vCPU-hours."]}}